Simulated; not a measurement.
{"formula": "FeCo3Al2", "space_group": "P4/mmm", "property": "surface energy and work function", "of": {"face": "(0 0 1)", "terminations": ["Co, with Fe at 1.37 Å beneath it as cut", "Al, with Co at 1.43 Å and Al at 2.86 Å beneath it as cut"]}, "method": {"name": "r²SCAN on a slab", "program": "dft", "known_error": "In our r²SCAN tests on four faces of Fe and Ni, work functions were 0.25 to 1.0 eV too low, and Fe's mean surface energy matched measurement; other magnets' are untested."}, "notes": ["The slab was started in the crystal's magnetic order, and no other was tried at the face.", "The surface stress is rough: in our test on one face of a metal, it went from 0.8 to 1.9 N/m with the mesh and the thickness.", "The moments are sizes, for each element's outermost atoms, however deep those lie. Each is within a sphere whose radius is about 0.4 of its atom's shortest bond, so a change in that bond at the face changes the value by that alone.", "The cut breaks 49.8 Co–Al (2.48 Å), 12.4 Co–Co (2.89 Å) and 12.4 Fe–Al (2.83 Å) bonds per nm², for the two new faces together.", "The slab's two sides differ, so its energy and stress are their means, and any pair of numbers is in the order of the terminations.", "The slab is bare and stoichiometric. A learned potential (PET-OMat) chose its cut and starting positions, from which r²SCAN relaxed it, with its middle held. A reconstruction may have been missed, and no other thickness was tried.", "The remaining notes are on the crystal's structure and ground state.", "r²SCAN puts the magnetic metals Cr, Fe and Co too low in energy beside many of their compounds, so one that has been made can seem unstable, most of all where that element is among its competing phases.", "r²SCAN can give a metal moments that are too large, or that the real one lacks, and can choose the wrong order."], "structure": {"cell": {"a": 2.835, "c": 8.521}, "sites": [["Fe", "1a", 0, 0, 0], ["Co", "1d", 0.5, 0.5, 0.5], ["Co", "2h", 0.5, 0.5, 0.1611], ["Al", "2g", 0, 0, 0.3321]], "relaxed_in": "r²SCAN", "starting_structure": "a calculated one from the Alexandria database", "slab": {"atoms": 12, "thickness_A": 17.0, "surface_cell": {"a": 2.84, "b": 2.84, "gamma": 90.0}}}, "values": {"mean_surface_energy_J_per_m2": 2.65, "work_function_eV": [4.14, 3.45], "mean_tensile_surface_stress_averaged_over_directions_N_per_m": 1.3, "outer_atoms_move_out_from_slab_middle_A": [{"Co": -0.02}, {"Al": -0.09}], "moment_within_spheres_of_topmost_atoms_μB": [{"Co": 1.97, "Fe": 2.93}, {"Co": 0.72, "Fe": 3.04}], "their_moment_within_spheres_in_the_crystal_μB": [{"Co": 1.42, "Fe": 3.03}, {"Co": 0.16, "Fe": 3.03}]}, "ground_state": {"method": "r²SCAN", "program": "dft", "energy_above_hull_meV_per_atom": 22, "magnetic_order": "ferromagnetic"}, "run_times": {"this_property": ["The learned potential PET-OMat, first guess at the structure, which DFT may not use (6 atoms): 8 s on 4 vCPUs (Intel Xeon).", "The learned potential PET-OMat, screening and relaxations of candidate slabs, 3 runs (at most 96 atoms): from 29 s (1 face) to 2.7 min (14 faces) on 16 vCPUs (AMD EPYC), summing to 4.3 min.", "r²SCAN relaxation in a fixed cell (36 atoms, 45 k-points, spin-polarised, cell with vacuum, 5 steps): 75 s on 16 vCPUs (Intel Xeon).", "r²SCAN relaxation in a fixed cell (12 atoms, 169 k-points, spin-polarised, cell with vacuum, 5 steps): 49 s on 4 vCPUs (Intel Xeon 6975P-C).", "r²SCAN single point, 4 runs (spin-polarised): from 21 s (6 atoms, 3,200 k-points) to 3.7 min (36 atoms, 98 k-points, cell with vacuum) on 4 vCPUs, summing to 7.2 min.", "r²SCAN relaxation in a fixed cell, 3 runs (spin-polarised, cell with vacuum): from 75 s (24 atoms, 65 k-points, 5 steps) to 4.9 min (48 atoms, 39 k-points, 6 steps) on 16 vCPUs (AMD EPYC), summing to 8.3 min.", "r²SCAN single point, 5 runs (spin-polarised): from 18 s (6 atoms, 3,220 k-points) to 4.0 min (48 atoms, 80 k-points, cell with vacuum) on 16 vCPUs (AMD EPYC), summing to 9.7 min.", "Together these used 6.8 vCPU-hours.", "These runs were for 5 cuts of its faces together."]}}